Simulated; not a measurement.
{"formula": "KSrVO4", "space_group": "P2_12_12_1", "property": "effective masses", "method": {"name": "r²SCAN without spin–orbit coupling or phonons, as the bare bands' conductivity masses, averaged over each edge's carriers at 300 K", "program": "The DFT code and BoltzTraP2 26.3.1"}, "notes": ["A carrier's mass is the harmonic mean over directions.", "The distance to the next band is the least at one k-point, among the states within 0.1 eV of the edge.", "Coordinates of k are in the reciprocal axes of the conventional cell.", "The remaining notes are on the crystal's structure and ground state.", "In a chromate or an alkali metal's vanadate, the gap in r²SCAN can be too wide, as four were by 15 to 23% in our tests."], "caution": "Some of these results are doubtful; see the notes after them.", "values": {"electron_mass_mₑ": 16, "electron_masses_by_direction_mₑ": {"along a": 11, "along c": 19, "along b": 20}, "electron_density_of_states_mass_mₑ": 17, "effective_density_of_conduction_states_at_300_K_per_cm3": 1.8e+21, "conduction_bottom_at": "near k = (0.13, 0, 0)", "distance_to_the_next_conduction_band_eV": 0.0, "hole_mass_mₑ": 3.1, "hole_masses_by_direction_mₑ": {"along c": 2.0, "along a": 2.4, "along b": 13}, "hole_density_of_states_mass_mₑ": 4.1, "effective_density_of_valence_states_at_300_K_per_cm3": 2.1e+20, "valence_top_at": "near k = (0, 0.17, 0)", "distance_to_the_next_valence_band_eV": 0.0}, "structure": {"cell": {"a": 5.829, "b": 7.445, "c": 9.942}, "sites": [["K", "4a", 0.0165, 0.0926, 0.4224], ["Sr", "4a", 0.0208, 0.2505, 0.8013], ["V", "4a", 0.0157, 0.5253, 0.4161], ["O", "4a", 0.0066, 0.4299, 0.5732], ["O", "4a", 0.0684, 0.7477, 0.4367], ["O", "4a", 0.2362, 0.9843, 0.1687], ["O", "4a", 0.2439, 0.443, 0.3276]], "relaxed_in": "r²SCAN", "starting_structure": "a measured one from the Crystallography Open Database"}, "ground_state": {"method": "r²SCAN", "program": "dft", "energy_above_hull_meV_per_atom": 0, "magnetic_order": "none"}, "notes_on_the_results": {"notes": ["The conduction band comes within 0.02 eV of its bottom at a point near k = (0, 0.17, 0) too."], "on_the_method": {"known_error": "We have no test on bands as narrow as its electrons' and holes', whose masses depend strongly on the functional, and whose real carriers often hop as small polarons."}}, "run_times": {"this_property": ["r²SCAN single point with band energies, 5 runs (28 atoms, 24 k-points): from 18 s (bands at 30 k-points) to 78 s (bands at 320 k-points) on 16 vCPUs (AMD EPYC), summing to 4.5 min.", "r²SCAN single point with band energies (28 atoms, 24 k-points, bands at 1 k-point): 20 s on 4 vCPUs (AMD EPYC).", "BoltzTraP2, band interpolation and Boltzmann transport (28 atoms, 18 bands, 327 irreducible k-points): 5 s on 4 vCPUs (AMD EPYC).", "Together these used 74 vCPU-minutes."]}}